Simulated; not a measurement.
{"formula": "Ba3AgAl", "space_group": "P2_1/m", "property": "plasma frequency and Fermi velocity", "method": {"name": "r²SCAN", "program": "The DFT code and BoltzTraP2 26.3.1", "known_error": "In our tests on 28 metals, its plasma frequencies missed the measured ones by 13% in the median and were mostly too high, most of all in the magnets Fe and FeSn, at 1.7 and 2.6 times the measured."}, "notes": ["BoltzTraP2 interpolated the bands from 1376 irreducible k-points. The sums over the Fermi surface are at 300 K, without spin–orbit coupling. The plasma frequency is Drude's, unscreened. All electrons are taken to have one mean free path λ, which isn't calculated. Correlations that make electrons heavier are left out.", "These are the figures of the magnetic order that is given, and can change much with that order."], "values": {"plasma_frequency_eV": 1.39, "rms_fermi_velocity_1e5_m_per_s": 1.97, "resistivity_times_mean_free_path_1e-16_ohm_m2": 52.5, "lowest_plasma_frequency_eV": 1.05, "highest_plasma_frequency_eV": 1.71, "resistivity_times_mean_free_path_along_best_axis_1e-16_ohm_m2": 36.1, "resistivity_times_mean_free_path_along_worst_axis_1e-16_ohm_m2": 88.8}, "structure": {"cell": {"a": 9.627, "b": 4.652, "c": 9.998, "beta": 110.08}, "sites": [["Ba", "2e", 0.1057, 0.25, 0.2316], ["Ba", "2e", 0.3089, 0.25, 0.9264], ["Ba", "2e", 0.6459, 0.25, 0.4122], ["Ag", "2e", 0.6218, 0.25, 0.7942], ["Al", "2e", 0.0462, 0.25, 0.5636]], "relaxed_in": "r²SCAN", "starting_structure": "a calculated one from the Alexandria database"}, "ground_state": {"method": "r²SCAN", "program": "dft", "energy_above_hull_meV_per_atom": null, "magnetic_order": "antiferromagnetic"}, "notes_on_the_results": {"notes": ["The plasma frequency is 1.71 eV along b, 1.35 at 14° from the normal to the ab plane and 1.05 at 14° from a, with a root mean square of 1.39. On their own k-mesh, these sums have 0.80 states per eV and atom at the Fermi level.", "The resistivity times λ is 36.1 × 10⁻¹⁶ Ω m² along b, 55.0 at 16° from the normal to the ab plane and 88.8 at 16° from a, with a harmonic mean of 52.5.", "The remaining notes are on the crystal's structure and ground state.", "Each spin is spread over several atoms or lies between them. The spin density's absolute value adds up to 1.40 μB per formula unit, and the moments within atomic spheres, without their signs, to 0.28. The state that counts as parallel spins has a net moment of 0.81 μB per formula unit, though part of that state's own spin density is opposed, so that its absolute value adds up to 1.37. DFT often gives a metal weak moments that the real one lacks, so this one's may not be real.", "Against the structure on which the magnetic orders were first compared, the lowest one's relaxation shifts atoms by up to 0.05 Å."]}, "run_times": {"this_property": ["r²SCAN single point with band energies, 13 runs (20 atoms, 120 k-points, spin-polarised): from 2.2 min (bands at 28 k-points) to 20 min (bands at 320 k-points) on 16 vCPUs (Intel Xeon), summing to 1.8 h.", "BoltzTraP2, band interpolation and Boltzmann transport, 5 runs (20 atoms): from 4 s (26 bands, 28 irreducible k-points) to 14 s (28 bands, 1,376 irreducible k-points) on 4 vCPUs (AMD EPYC), summing to 35 s.", "Together these used 29 vCPU-hours."]}}